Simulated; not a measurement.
{"formula": "TmCuGe", "space_group": "P6_3/mmc", "property": "dilute substitutional solute", "of": {"solute": "Nb"}, "method": {"name": "r²SCAN supercell, relaxed in a fixed cell and corrected for its strain", "program": "our DFT code", "known_error": "In pure non-magnetic metals, plain r²SCAN missed 22 measured heats of solution by 0.13 eV on average and up to 0.5, 32 changes of volume by 0.6 Å³ and up to 3.8, with transition metals' the worst, and 18 bindings with a vacancy by 0.07 eV and up to 0.2, and all three heats at saturation were 0.3 to 0.7 eV too high; no compound was checked."}, "notes": ["One atom of Nb took the place of one of Tm or Cu or Ge in a supercell of 48 atoms that repeats every 10.3 Å, and the atoms were relaxed in the fixed cell. Each of three unlike sites was calculated.", "The remaining notes are on the crystal's structure and ground state.", "A real form can lie above another if it is made at high pressure or temperature. DFT can also misrank two forms, as r²SCAN puts rutile above anatase, and hcp Co above bcc.", "Tm is calculated as trivalent, with its 4f electrons held in the core, so their moment and levels are left out. Its PAW file is pslibrary's, regenerated with an added f projector that was set by agreement with VASP."], "caution": "The crystal's structure or ground state is in some doubt; see the notes after the results.", "structure": {"cell": {"a": 4.153, "c": 7.331}, "sites": [["Tm", "2a", 0, 0, 0], ["Cu", "2c", "1/3", "2/3", 0.25], ["Ge", "2d", "1/3", "2/3", 0.75]], "relaxed_in": "r²SCAN", "starting_structure": "a calculated one from the Materials Project"}, "values": {"heat_of_solution_from_its_element_eV": null, "heat_of_solution_at_saturation_eV": null, "change_of_volume_Å3_per_solute_atom": null}, "ground_state": {"method": "r²SCAN", "program": "our DFT code", "energy_above_hull_meV_per_atom": 12, "magnetic_order_without_4f_moments": "none"}, "notes_on_the_results": {"notes": ["With the Nb on Tm or Cu, a check fails. The crystal itself has a lower form, into which the defect lets it relax. With the atom put back, the supercell of 48 atoms relaxes to 5 meV per atom under the crystal, or 0.25 eV in all. There Cu has moved furthest, by 0.21 Å, and to within 0.1 Å the space group is P6_3mc. In a metal, so small a gain may come from the sampling of k-points. So the numbers below are only as calculated, and none counts as a value.", "Its heat of solution on Tm is 1.06 eV, counted from bcc Nb (space group Im-3m). That is for the growth of the host that favours the solute most, with a chemical potential, counted from the element at 0 K, of −1.49 eV for Tm, in equilibrium with solid Tm₃Cu₄Ge₄ from the Materials Project. The heat would be 1.84 eV on Cu and 2.96 eV on Ge, in the growth that favours each. So those differences needn't be site preferences. The Nb prefers the site of Tm to that of Cu by 1.13 eV where the host is grown poorest in Tm, the site of Tm to that of Cu by 0.53 eV where it is poorest in Cu, and the site of Tm to that of Cu by 0.12 eV where it is poorest in Ge. At saturation the heat on Tm is 1.52 eV, with chemical potentials, counted from the elements at 0 K, of −0.45 eV for Nb and −1.49 eV for Tm, in equilibrium with elemental Cu, solid Tm₃Cu₄Ge₄ from the Materials Project and solid Tm₂Nb₃Ge₄ (structure by analogy). That heat depends on how stable solid Tm₂Nb₃Ge₄ really is, for which only a predicted structure was used. The higher the heat at saturation, the less dissolves.", "With the Nb on Tm, relaxing moves the nearest atoms: 6 Cu by between 0.23 Å inwards and 0.05 Å outwards; 6 Ge by between 0.17 Å inwards and 0.03 Å outwards. The Nb ends 0.08 Å off the site, and as nearest neighbours has 6 Cu at 2.76 to 3.12 Å and 6 Ge at 2.90 to 3.01 Å. By the cell's stress and the host's bulk modulus, each atom of Nb would shrink the crystal by 8.8 Å³, or 48% of a mean atom's volume. For the fixed cell's strain, 0.02 eV has been taken off its energy there. The solute is set against the supercell relaxed without it, which lies 0.25 eV under the undistorted crystal. The Nb has a moment of 0.79 μB. A real solute's may fluctuate or be screened, which this calculation can't show, and its size and heat depend on it. The cell has a net moment of 1.81 μB, along the solute's.", "On Ge the Nb would change the volume by +6.4 Å³, has a moment of 0.85 μB, and has 3 Cu at 2.48 Å.", "No site between the atoms was calculated. Each cell was relaxed again after the Nb had been pushed 0.3 Å off its place, so that no symmetry could hold it. That lowered the cell's energy by 0.11 eV for the lone Nb on Tm and 0.56 eV for the lone Nb on Cu, and the results above are for those forms. A lower form may still have been missed. Zero-point motion and the entropy of vibrations are left out. The 4f electrons of Tm are held in the core, so their moments are left out, and their number can't change.", "The remaining notes are on the crystal's structure and ground state.", "The crystal lies 12 meV per atom above another structure of this formula, one built by analogy with a form of ErCuGe, in space group P6_3mc."]}, "run_times": {"this_property": ["Choice of a supercell: 4 s on 16 vCPUs (AMD EPYC).", "Our DFT code, r²SCAN single point, 3 runs (6 atoms, 1,536 k-points): 56 to 61 s each on 4 vCPUs (Intel Xeon), summing to 3.0 min.", "Our DFT code, r²SCAN single point, 12 runs (48 atoms): from 30 s (16 k-points, spin-polarised) to 18 min (192 k-points, spin-polarised) on 16 vCPUs, summing to 70 min.", "Our DFT code, r²SCAN relaxation in a fixed cell, 15 runs (48 atoms, 16 k-points): from 18 s (4 steps) to 7.5 min (spin-polarised, 11 steps) on 16 vCPUs, summing to 34 min.", "Together these used 28 vCPU-hours.", "Its runs, timed or not, include those on the perfect crystal, but not any shared ones behind its elements' energies and its competing phases."]}}